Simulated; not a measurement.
{"formula": "C25H32F6NO2PRu", "space_group": "P1", "property": "spin–orbit splittings at the band edges", "method": {"name": "r²SCAN with spin–orbit coupling", "program": "dft", "known_error": "In our tests on 11 semiconductors with no atom heavier than tellurium, r²SCAN's split-off energies were typically 5% under the measured ones (in Carrier and Wei, arXiv:cond-mat/0403409), while its gaps are usually too narrow, and its spin splittings have had only one test against measurement (Sakano et al., arXiv:1205.3005)."}, "notes": ["The bands, and so the gap, were made self-consistent with spin–orbit coupling, with no atom moved.", "Coordinates of k are in the reciprocal axes of the conventional cell.", "The remaining notes are on the crystal's structure and ground state.", "In a crystal of molecules, the gap in r²SCAN+rVV10 was typically 35 to 45% narrower than by G₀W₀ in our tests."], "structure": {"cell": {"a": 8.155, "b": 8.165, "c": 9.396, "alpha": 75.14, "beta": 84.36, "gamma": 80.95}, "sites": [["N", "1a", 0.0071, -0.0007, 0.0002], ["H", "1a", 0.0358, 0.9293, 0.2991], ["H", "1a", 0.0882, 0.5946, 0.208], ["H", "1a", 0.1359, 0.4316, 0.873], ["H", "1a", 0.1692, 0.1629, 0.0164], ["H", "1a", 0.1386, 0.4402, 0.6092], ["H", "1a", 0.1898, 0.0643, 0.2844], ["H", "1a", 0.2303, 0.8859, 0.2054], ["H", "1a", 0.2417, 0.656, 0.9534], ["H", "1a", 0.2533, 0.6767, 0.4227], ["H", "1a", 0.3597, 0.9028, 0.4999], ["H", "1a", 0.3645, 0.1188, 0.5683], ["H", "1a", 0.4142, 0.7813, 1.0054], ["H", "1a", 0.4908, 0.3326, 0.6445], ["H", "1a", 0.5296, 0.0049, 0.0842], ["H", "1a", 0.5734, 0.2785, 0.9062], ["H", "1a", 0.611, 0.7076, 0.3672], ["H", "1a", 0.6615, 0.5321, 0.8602], ["H", "1a", 0.6527, 0.7122, 0.179], ["H", "1a", 0.6301, 0.5837, 0.6688], ["H", "1a", 0.723, 0.8677, 0.2522], ["H", "1a", 0.7359, 0.879, 0.4994], ["H", "1a", 0.8065, 0.1915, 0.4281], ["H", "1a", 0.8241, 0.4738, 0.7362], ["H", "1a", 0.8269, 0.1866, 0.1798], ["H", "1a", 0.8423, 0.4827, 0.3324], ["H", "1a", 0.8718, 0.7148, 0.9558], ["H", "1a", 0.8846, 0.3236, 0.01], ["H", "1a", 0.9179, 0.6347, 0.4056], ["H", "1a", 0.8605, 0.2812, 0.5681], ["H", "1a", 1.016, 0.167, 0.4754], ["H", "1a", 0.9791, 0.3228, 0.1716], ["H", "1a", 0.9811, 0.8805, 0.0548], ["Ru", "1a", 0.6363, 0.9721, 0.7761], ["C", "1a", 0.0681, 0.1027, 0.0844], ["C", "1a", 0.1351, 0.9882, 0.2266], ["C", "1a", 0.1845, 0.5355, 0.7919], ["C", "1a", 0.1849, 0.5411, 0.6428], ["C", "1a", 0.2457, 0.6623, 0.8367], ["C", "1a", 0.2482, 0.6742, 0.5387], ["C", "1a", 0.3076, 0.7981, 0.7331], ["C", "1a", 0.3086, 0.8019, 0.583], ["C", "1a", 0.3712, 0.9332, 0.7818], ["C", "1a", 0.3957, 0.0925, 0.6818], ["C", "1a", 0.421, 0.9042, 0.9284], ["C", "1a", 0.4671, 0.2171, 0.7258], ["C", "1a", 0.4895, 0.0304, 0.9733], ["C", "1a", 0.5141, 0.1866, 0.872], ["C", "1a", 0.7035, 0.7337, 0.275], ["C", "1a", 0.7208, 0.573, 0.75], ["C", "1a", 0.7837, 0.7388, 0.7328], ["C", "1a", 0.7865, 0.8753, 0.6025], ["C", "1a", 0.8552, 0.7907, 0.8442], ["C", "1a", 0.861, 0.0105, 0.63], ["C", "1a", 0.8645, 0.6159, 0.309], ["C", "1a", 0.8864, 0.1722, 0.5191], ["C", "1a", 0.9039, 0.9572, 0.7818], ["C", "1a", 0.9312, 0.2424, 0.1132], ["C", "1a", 0.98, 0.0643, 0.8565], ["P", "1a", 0.4157, 0.3726, 0.2481], ["O", "1a", 0.0158, 0.2057, 0.7876], ["O", "1a", 0.9783, 0.6523, 0.1824], ["F", "1a", 0.2584, 0.3272, 0.364], ["F", "1a", 0.316, 0.3425, 0.1191], ["F", "1a", 0.3308, 0.5741, 0.2097], ["F", "1a", 0.4971, 0.1738, 0.2868], ["F", "1a", 0.5125, 0.4054, 0.3774], ["F", "1a", 0.5683, 0.4238, 0.131]], "relaxed_in": "r²SCAN+rVV10", "starting_structure": "a measured one from the Crystallography Open Database"}, "values": {"r²SCAN_gap_without_the_coupling_eV": 3.5, "r²SCAN_gap_with_the_coupling_eV": 3.49, "valence_top_at": "near k = (0.5, 0.42, −0.25)", "conduction_bottom_at": "zone-boundary point k = (0.5, 0, 0)", "valence_spin_splitting_meV": 14, "valence_spin_splitting_coefficient_α_eV_Å": 0.11, "conduction_spin_splitting_meV": 0, "conduction_spin_splitting_coefficient_α_eV_Å": 0.05}, "ground_state": {"method": "r²SCAN+rVV10", "program": "dft", "energy_above_hull_meV_per_atom": 112, "magnetic_order": "none"}, "notes_on_the_results": {"notes": ["Without the coupling, neither edge is a threefold level that lies clear of the other bands, so no split-off energy is given.", "Spins at the valence edge: the band's two branches lie 14 meV apart. The edge lies 0.170 Å⁻¹ from the zone-boundary point k = (0.5, 0.5, 0), where time reversal makes them meet, and 4.7 meV higher than the band there. Near that point they part by 2αk, with a linear coefficient α of 0.11 eV Å roughly along [1 3 0], under 0.05 roughly along [3 −1 0], and next to nothing at right angles to both. The edge's offset is partly in a direction with less splitting, and parts the levels only as 0.080 Å⁻¹ would at the largest α. The spins mix Rashba's pattern with Dresselhaus's. Their component along any one axis makes up at most 90% of their squared length, with each direction of k weighted by its splitting squared. Rashba's pattern makes up 46% of the spins' squared length, with the same weights.", "Spins at the conduction edge: the band's two branches lie within 1 meV of each other. Near the zone-boundary point k = (0.5, 0, 0) they part by 2αk, with a linear coefficient α of 0.05 eV Å roughly along [3 1 0], under 0.05 roughly along [1 −3 0], and next to nothing at right angles to both. The spins keep mostly to one axis, roughly along [0 1 −1]. Their component along it makes up 91% of their squared length, with each direction of k weighted by its splitting squared. Rashba's pattern makes up 60% of the spins' squared length, with the same weights.", "The remaining notes are on the crystal's structure and ground state.", "Its volume ends 7% smaller than in the measured structure from which it began. The calculation leaves out thermal and zero-point expansion."]}, "run_times": {"this_property": ["r²SCAN single point, 2 runs (68 atoms): 11 s (18 k-points) and 35 s (75 k-points) on 16 vCPUs (AMD EPYC).", "r²SCAN single point with band energies, 3 runs (68 atoms, 18 k-points): from 21 s (bands at 15 k-points) to 48 s (bands at 97 k-points) on 16 vCPUs (AMD EPYC), summing to 1.7 min.", "r²SCAN+SOC single point with band energies (68 atoms, 18 k-points, with a search for the band edges over many further k-points): 2.4 min on 16 vCPUs (AMD EPYC).", "Together these used 77 vCPU-minutes."]}}